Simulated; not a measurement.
{"formula": "SbAsTeSe2", "space_group": "R3m", "property": "electronic permittivity and Born charges", "method": {"name": "HSE06 perturbation theory, with the ions held, on the structure from r²SCAN+rVV10", "program": "dft", "known_error": "In our tests of HSE06 on 19 crystals without moments, the electronic permittivity was typically 2% from the measured one, and at worst 35% too low."}, "notes": ["The structure's stability wasn't tested in HSE06.", "The remaining notes are on the crystal's structure and ground state.", "The ground state's two gaps alone don't show whether spin–orbit coupling has inverted the bands.", "Without spin–orbit coupling, a narrow gap in r²SCAN+rVV10 of a compound of Sb, Te, Hg or Tl can be too wide as well as too narrow.", "With spin–orbit coupling a gap in r²SCAN+rVV10 is usually too narrow, unless the bands are inverted, so it needn't be nearer the real one than the gap without."], "caution": "Some of these results are doubtful; see the notes after them.", "structure": {"cell": {"a": 3.994, "c": 29.117}, "sites": [["Sb", "3a", 0, 0, 0], ["As", "3a", 0, 0, 0.2115], ["Te", "3a", 0, 0, 0.8235], ["Se", "3a", 0, 0, 0.3875], ["Se", "3a", 0, 0, 0.6035]], "relaxed_in": "r²SCAN+rVV10", "starting_structure": "a calculated one, made by putting other elements into a structure from the Materials Project or the Crystallography Open Database and relaxing it with the learned potential PET-OMat"}, "values": {"electronic_permittivity": null, "refractive_index": null, "principal_refractive_indices": null, "birefringence": null, "reflectance_below_the_gap": null, "electronic_polarisability_Å3_per_formula_unit": null, "electronic_permittivity_tensor": null, "born_charges_e": null}, "ground_state": {"method": "r²SCAN+rVV10", "program": "dft", "energy_above_hull_meV_per_atom": 6, "magnetic_order": "none"}, "notes_on_the_results": {"notes": ["The numbers that follow are only as calculated, and are too unsure to count as results. The response to a field didn't converge with the k-points of our usual mesh, and no finer one was run.", "Electronic permittivity ε∞, with the ions held: 27.57 in the plane of a and b and 14.31 along c, with a mean of 23.15. Well below the gap and above the vibrations, the mean gives a refractive index of 4.811, and the birefringence is 1.468, with the lower index for a field along c.", "Born charges in e, as means over directions: Sb +6.60 (principal values +2.84, +8.47 and +8.47), As +6.18 (principal values +2.40, +8.06 and +8.06), Te −2.56 (principal values −3.93, −3.93 and +0.16), Se1 −4.36 (principal values −5.63, −5.63 and −1.82), Se2 −5.85 (principal values −6.99, −6.99 and −3.59).", "Where the gap without exact exchange is narrow or closed, as it is here, HSE06's electronic permittivity can be far off.", "Spin–orbit coupling may invert the bands, and these values, which leave it out, could then be far off."]}, "run_times": {"this_property": ["HSE06 single point (5 atoms, 100 k-points): 16 s on 16 vCPUs (AMD EPYC).", "HSE06 DFPT permittivity and Born charges with their ground state (5 atoms, 100 k-points): 19 min on 16 vCPUs (AMD EPYC).", "Together these used 5.2 vCPU-hours."]}}